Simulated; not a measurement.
{"formula": "CeYCl5", "space_group": "P2_1/m", "property": "Bader charges", "method": {"name": "r²SCAN+U (U = 1 eV on Ce), with Bader's analysis of the density", "program": "our DFT code", "known_error": "In our tests on over 100 crystals, our DFT code's and VASP's mean charges of an element differed by 0.01 e in the median, and by about 0.3 e at most, in perchlorates, where our DFT code's match a calculation with all the electrons."}, "notes": ["Sites are numbered by element in the order of the structure's list, and are given only where an element's atoms differ by 0.05 e or more.", "A Bader charge is not an oxidation state: in a salt it's usually smaller, and in an alloy it also counts how the atoms share the space.", "Our own script averages the atoms' charges, and gives any maximum of the density on a bond between two like atoms of a non-metal or metalloid to those atoms.", "The remaining notes are on the crystal's structure and ground state.", "In our tests on UO₂, CeO₂ and CeF₃, the gap in r²SCAN+U was about 1 to 3 eV too narrow (against the measured gaps in Chen and Kaltsoyannis, J. Phys. Chem. C 126, 11426, 2022; Lukens et al., Chemical Science, 2023; and Itoh et al., Journal of Luminescence, 2009).", "r²SCAN+U can choose the wrong magnetic order, or give one to a crystal that really has none."], "caution": "The crystal's structure or ground state is in some doubt; see the notes after the results.", "values": {"mean_charges_e": {"Ce": 1.82, "Y": 1.98, "Cl": -0.76}, "charges_of_unlike_sites_e": {"Cl1": -0.73, "Cl2": -0.78, "Cl3": -0.78, "Cl4": -0.75, "Cl5": -0.75}, "mean_basin_volumes_Å3": {"Ce": 21.5, "Y": 15.4, "Cl": 28.9}}, "structure": {"cell": {"a": 7.288, "b": 4.018, "c": 12.577, "beta": 91.14}, "sites": [["Ce", "2e", 0.0616, 0.25, 0.3331], ["Y", "2e", 0.5754, 0.25, 0.8457], ["Cl", "2e", 0.1569, 0.25, 0.5675], ["Cl", "2e", 0.32, 0.25, 0.0141], ["Cl", "2e", 0.6582, 0.25, 0.219], ["Cl", "2e", 0.6517, 0.25, 0.6342], ["Cl", "2e", 0.9486, 0.25, 0.8331]], "relaxed_in": "r²SCAN+U (U = 1 eV on Ce)", "starting_structure": "a calculated one from the Alexandria database"}, "ground_state": {"method": "r²SCAN+U", "program": "our DFT code", "energy_above_hull_meV_per_atom": 2, "magnetic_order": "ferromagnetic", "kind_of_order_is_decided_in_this_method": false}, "notes_on_the_results": {"notes": ["The remaining notes are on the crystal's structure and ground state.", "The magnetic order is undecided, since the lowest states are too close to rank with confidence.", "An order of the f orbitals shifts atoms by up to 0.02 Å, which is averaged out in the structure that is given."]}, "run_times": {"this_property": ["Our DFT code, r²SCAN+U single point with Bader charges (14 atoms, 120 k-points, spin-polarised): 3.5 min on 16 vCPUs (Intel Xeon)."]}}